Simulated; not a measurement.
{"formula": "TaVGeC", "space_group": "P-6m2", "property": "optical response and colour of a metal", "method": {"name": "r²SCAN", "program": "dft", "known_error": "In our tests on 21 metals, its reflectance near 633 nm missed the measured one by 4 percentage points in the median, but by 19 to 28 in copper, TiN and AuAl₂, and in an earlier test by 38 in VN."}, "notes": ["The spectrum is that of independent particles, without local fields or spin–orbit coupling. The free electrons' damping isn't calculated, but taken as 0.1 eV. The transitions between bands are smeared by 0.1 eV, and their lifetimes, which would smooth peaks and dips, are left out.", "A reflectance is a flat surface's at normal incidence, and the colour is that of its mirror reflection in daylight. They and ε are means over polarisations. The film is free-standing and has that mean ε, and the sunlight is AM1.5G. The sphere is far smaller than the wavelength, and a value for a range is a mean over photon energy. The dip is the lowest clear local minimum from 390 to 750 nm, and its place is only rough.", "The lowest plasmon is taken as the first energy at which ε₁ rises through zero with an ε₂ under 2, or under 5 if that zero is sharp. The strongest peak of energy loss can lie far higher. Over 8 eV ε₁ often grazes zero, so the plasmon can be many eV wide, and another zero could have counted. Its energy hasn't been tested against measurement."], "values": {"unscreened_plasma_energy_of_free_electrons_eV": 4.05, "least_unscreened_plasma_energy_over_polarisations_eV": 3.56, "polarisation_of_plasmon_and_onset": "across c", "lowest_plasmon_eV": 21.95, "interband_onset_eV": null, "reflectance_percent": {"450 nm": 51, "550 nm": 49, "633 nm": 51, "650 nm": 52}, "permittivity_at_633_nm": {"ε1": 0.5, "ε2": 18}, "dip_in_reflectance": {"wavelength_nm": 560, "reflectance_percent": 49}, "interband_ε2": {"0.5 eV": 43, "0.75 eV": 51, "1 eV": 48, "1.25 eV": 45, "1.5 eV": 27, "2 eV": 17, "3 eV": 14, "5 eV": 13}, "colour_CIELAB": {"L*": 76, "a*": 0, "b*": -1, "C*": 1}, "sunlight_absorbed_by_an_opaque_piece_percent": 42, "daylight_through_a_10_nm_film_percent": 26, "width_of_hyperbolic_range_eV": 0.0, "absorption_of_a_small_sphere_in_water_um2_per_um3": {"400 to 700 nm": 14, "700 to 1350 nm": 4.9}, "mean_interband_ε2_from_800_to_2500_nm": 44}, "structure": {"cell": {"a": 3.137, "c": 12.2}, "sites": [["Ta", "2g", 0, 0, 0.3338], ["V", "2h", "1/3", "2/3", 0.1528], ["Ge", "1a", 0, 0, 0], ["Ge", "1d", "1/3", "2/3", 0.5], ["C", "2i", "2/3", "1/3", 0.235]], "relaxed_in": "r²SCAN", "starting_structure": "a calculated one from the Open Quantum Materials Database"}, "ground_state": {"method": "r²SCAN", "program": "dft", "energy_above_hull_meV_per_atom": 30, "magnetic_order": "none"}, "notes_on_the_results": {"notes": ["The free electrons' plasma energy is 4.05 eV (4.3 across c and 3.6 along c). The plasmon is given for light polarised across c, where the crystal conducts best. That polarisation's ε₁ first rises through zero at 0.55 eV, but with an ε₂ of 37 that is too damped to count as a plasmon. The lowest zero that is sharp, or has little loss, is the plasmon at 21.95 eV.", "Up to 8 eV, the mean ε₂ of the transitions between bands has a local peak of 20 at 2.6 eV. For light polarised across c, the ε₂ of the transitions between bands is already over 1 at 0.3 eV, the lowest energy that is looked at, so no onset is given. A clear window, in which it stays under 1 just above the plasmon, is looked for only where the plasmon lies under 5 eV.", "At 633 nm, by axis, ε is 4.9 + 16i across c and −8.3 + 22i along c. Depending on the polarisation, it reflects 45% across c and 63% along c, a contrast of 18 points.", "The absorption of a small sphere of it in water has no strong, clear peak between 0.5 and 5 eV, but rises to 37 μm² per μm³ by 5 eV. The sphere's plasmon needs ε₁ near −3.5 and a small ε₂.", "From 1.73 eV to 2.76 eV, ε₁ is negative for one polarisation and positive for another, and that is the widest of several such stretches. But to count as hyperbolic it has to be larger in size than ε₂ in both, and no such range is 0.05 eV wide. Within that stretch it comes nearest at 2.04 eV, where ε is 5.6 + 15i across c and −7.3 + 20i along c."]}, "run_times": {"this_property": ["r²SCAN single point with independent-particle optics (8 atoms, 784 k-points, 99 bands, k·p interpolation between the k-points): 2.9 min on 4 vCPUs (Intel Xeon)."]}}